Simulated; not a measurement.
{"formula": "SrMgRhGe2", "space_group": "I-4m2", "property": "optical response and colour of a metal", "method": {"name": "r²SCAN", "program": "dft", "known_error": "In our tests on 21 metals, its reflectance near 633 nm missed the measured one by 4 percentage points in the median, but by 19 to 28 in copper, TiN and AuAl₂, and in an earlier test by 38 in VN."}, "notes": ["The spectrum is that of independent particles, without local fields or spin–orbit coupling. The free electrons' damping isn't calculated, but taken as 0.1 eV. The transitions between bands are smeared by 0.1 eV, and their lifetimes, which would smooth peaks and dips, are left out.", "A reflectance is a flat surface's at normal incidence, and the colour is that of its mirror reflection in daylight. They and ε are means over polarisations. The film is free-standing and has that mean ε, and the sunlight is AM1.5G. The sphere is far smaller than the wavelength, and a value for a range is a mean over photon energy. The dip is the lowest clear local minimum from 390 to 750 nm, and its place is only rough.", "The lowest plasmon is taken as the first energy at which ε₁ rises through zero with an ε₂ under 2, or under 5 if that zero is sharp. The strongest peak of energy loss can lie far higher. Over 8 eV ε₁ often grazes zero, so the plasmon can be many eV wide, and another zero could have counted. Its energy hasn't been tested against measurement."], "structure": {"cell": {"a": 4.256, "c": 11.215}, "sites": [["Sr", "2a", 0, 0, 0], ["Mg", "2c", 0, 0.5, 0.25], ["Rh", "2d", 0, 0.5, 0.75], ["Ge", "4e", 0, 0, 0.3824]], "relaxed_in": "r²SCAN", "starting_structure": "a calculated one from the Open Quantum Materials Database"}, "values": {"unscreened_plasma_energy_of_free_electrons_eV": 4.11, "polarisation_of_plasmon_and_onset": "none, as they are those of the mean ε", "lowest_plasmon_eV": 14.39, "interband_onset_eV": null, "reflectance_percent": {"450 nm": 46, "550 nm": 40, "633 nm": 36, "650 nm": 37}, "permittivity_at_633_nm": {"ε1": 3.5, "ε2": 9.7}, "dip_in_reflectance": {"wavelength_nm": 620, "reflectance_percent": 36}, "interband_ε2": {"0.5 eV": 54, "0.75 eV": 35, "1 eV": 16, "1.25 eV": 11, "1.5 eV": 9.1, "2 eV": 9.6, "3 eV": 11, "5 eV": 7.7}, "colour_CIELAB": {"L*": 70, "a*": -3, "b*": -8, "C*": 8}, "sunlight_absorbed_by_an_opaque_piece_percent": 47, "daylight_through_a_10_nm_film_percent": 34, "width_of_hyperbolic_range_eV": 0.0, "absorption_of_a_small_sphere_in_water_um2_per_um3": {"400 to 700 nm": 18, "700 to 1350 nm": 11}, "mean_interband_ε2_from_800_to_2500_nm": 23}, "ground_state": {"method": "r²SCAN", "program": "dft", "energy_above_hull_meV_per_atom": 115, "magnetic_order": "none"}, "notes_on_the_results": {"notes": ["The free electrons' plasma energy is 4.11 eV (4.1 across c and 4.2 along c). The mean ε₁ first rises through zero at 1.64 eV, but with an ε₂ of 8.8 that is too damped to count as a plasmon. The lowest zero that is sharp, or has little loss, is the plasmon at 14.39 eV.", "Up to 8 eV, the mean ε₂ of the transitions between bands has local peaks of 16 at 2.5 eV and 8.4 at 4.7 eV. It is already over 1 at 0.3 eV, the lowest energy that is looked at, so no onset is given. A clear window, in which it stays under 1 just above the plasmon, is looked for only where the plasmon lies under 5 eV.", "At 633 nm, depending on the polarisation, it reflects 33% across c and 42% along c, a contrast of 9 points.", "Between 0.5 and 5 eV, a small sphere of it in water absorbs with its most prominent peak at 1.58 eV, where its cross-section for each volume is 19 μm² per μm³ and ε is −2.3 + 7.3i for the polarisation that absorbs most. By 5 eV that cross-section has risen further, to 57. The sphere's plasmon needs ε₁ near −3.5 and a small ε₂.", "From 5.05 eV to 6.11 eV, ε₁ is negative for one polarisation and positive for another, and that is the widest of several such stretches. But to count as hyperbolic it has to be larger in size than ε₂ in both, and no such range is 0.05 eV wide. Within that stretch it comes nearest at 5.78 eV, where ε is 1.3 + 5.8i across c and −1.4 + 6.4i along c."]}, "run_times": {"this_property": ["r²SCAN single point with independent-particle optics (5 atoms, 576 k-points, 74 bands, k·p interpolation between the k-points): 56 s on 4 vCPUs (Intel Xeon)."]}}